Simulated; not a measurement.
{"formula": "Ru5AuGa6", "space_group": "Immm", "property": "optical response and colour of a metal", "method": {"name": "r²SCAN", "program": "dft", "known_error": "In our tests on 21 metals, its reflectance near 633 nm missed the measured one by 4 percentage points in the median, but by 19 to 28 in copper, TiN and AuAl₂, and in an earlier test by 38 in VN."}, "notes": ["The spectrum is that of independent particles, without local fields or spin–orbit coupling. The free electrons' damping isn't calculated, but taken as 0.1 eV. The transitions between bands are smeared by 0.1 eV, and their lifetimes, which would smooth peaks and dips, are left out.", "A reflectance is a flat surface's at normal incidence, and the colour is that of its mirror reflection in daylight. They and ε are means over polarisations. The film is free-standing and has that mean ε, and the sunlight is AM1.5G. The sphere is far smaller than the wavelength, and a value for a range is a mean over photon energy.", "The lowest plasmon is taken as the first energy at which ε₁ rises through zero with an ε₂ under 2, or under 5 if that zero is sharp. The strongest peak of energy loss can lie far higher. Over 8 eV ε₁ often grazes zero, so the plasmon can be many eV wide, and another zero could have counted. Its energy hasn't been tested against measurement."], "structure": {"cell": {"a": 4.265, "b": 6.088, "c": 12.781}, "sites": [["Ru", "2a", 0, 0, 0], ["Ru", "4i", 0, 0, 0.3457], ["Ru", "4j", 0.5, 0, 0.1699], ["Au", "2d", 0.5, 0, 0.5], ["Ga", "4h", 0, 0.2726, 0.5], ["Ga", "8l", 0, 0.238, 0.1742]], "relaxed_in": "r²SCAN", "starting_structure": "a guess, made by putting other elements into another crystal's structure, and relaxing or resizing it with learned potentials"}, "values": {"unscreened_plasma_energy_of_free_electrons_eV": 4.42, "least_unscreened_plasma_energy_over_polarisations_eV": 3.36, "polarisation_of_plasmon_and_onset": "along a", "lowest_plasmon_eV": 19.1, "interband_onset_eV": null, "reflectance_percent": {"450 nm": 43, "550 nm": 46, "633 nm": 44, "650 nm": 44}, "permittivity_at_633_nm": {"ε1": 5.7, "ε2": 15}, "interband_ε2": {"0.5 eV": 90, "0.75 eV": 34, "1 eV": 18, "1.25 eV": 14, "1.5 eV": 12, "2 eV": 15, "3 eV": 13, "5 eV": 7.6}, "colour_CIELAB": {"L*": 73, "a*": -2, "b*": 3, "C*": 3}, "sunlight_absorbed_by_an_opaque_piece_percent": 47, "daylight_through_a_10_nm_film_percent": 29, "width_of_hyperbolic_range_eV": 0.0, "absorption_of_a_small_sphere_in_water_um2_per_um3": {"400 to 700 nm": 14, "700 to 1350 nm": 8.6}, "mean_interband_ε2_from_800_to_2500_nm": 28}, "ground_state": {"method": "r²SCAN", "program": "dft", "energy_above_hull_meV_per_atom": 0, "magnetic_order": "none"}, "notes_on_the_results": {"notes": ["The free electrons' plasma energy is 4.42 eV (5.1 along a, 4.6 along b and 3.4 along c). The plasmon is given for light polarised along a, where the crystal conducts best. That polarisation's ε₁ first rises through zero at 1.52 eV, but with an ε₂ of 11 that is too damped to count as a plasmon. The lowest zero that is sharp, or has little loss, is the plasmon at 19.10 eV.", "Up to 8 eV, the mean ε₂ of the transitions between bands has local peaks of 16 at 2.2 eV and 12 at 7.0 eV. For light polarised along a, the ε₂ of the transitions between bands is already over 1 at 0.3 eV, the lowest energy that is looked at, so no onset is given. A clear window, in which it stays under 1 just above the plasmon, is looked for only where the plasmon lies under 5 eV.", "At 633 nm, depending on the polarisation, it reflects 44% along a, 46% along b and 43% along c, a contrast of 3 points.", "Between 0.5 and 5 eV, a small sphere of it in water absorbs with its most prominent peak at 1.48 eV, where its cross-section for each volume is 12 μm² per μm³ and ε is −1.1 + 11i for the polarisation that absorbs most. By 5 eV that cross-section has risen further, to 40. The sphere's plasmon needs ε₁ near −3.5 and a small ε₂.", "From 3.56 eV to 3.73 eV, ε₁ is negative for one polarisation and positive for another, and that is the widest of several such stretches. But to count as hyperbolic it has to be larger in size than ε₂ in both, and no such range is 0.05 eV wide. Within that stretch it comes nearest at 3.64 eV, where ε is −0.40 + 11i along a, 1.1 + 10i along b and 1.7 + 13i along c."]}, "run_times": {"this_property": ["r²SCAN single point with independent-particle optics (12 atoms, 360 k-points, 180-point k-mesh for the optics, 167 bands, k·p interpolation between the k-points): 2.5 min on 4 vCPUs (AMD EPYC)."]}}